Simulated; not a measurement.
{"material": "amorphous SiO₂/largely crystalline HfO₂ with an oxide layer of 50% Ag and 50% Sn", "family": "dipole layers between amorphous silica and largely crystalline hafnia", "design": {"dopant": "Ag", "codopant": "Sn", "share": 50}, "added_cations_1e14_per_cm2": {"Ag": 3.63, "Sn": 3.63}, "method": "Learned potentials made this structure. NEP89 quenched the two films, and PET-MAD relaxed them, and then, with every mass set to 25 u, melted the middle of the stack at 5000 K, held it at 3200 K for 4.5 ps, cooled it to 1400 K in 9 ps and then to 100 K, and relaxed it. r²SCAN at 500 eV (PAW, Γ point, dipole correction) then relaxed it for up to 12 steps, towards 0.12 eV/Å. Atoms tagged 0 stayed where the potentials put them, and those tagged 2 moved as one body. The undoped stacks' and crystalline oxides' values were calculated beforehand in the DFT code, with the same PAW files. A threshold shift is the vacuum step of a blank, which is the same stack with a layer of HfO₂, less this stack's.", "check_against_measurements": "This method missed its check: for six elements, differences between mean shifts were 0.32 V off, where 0.25 was allowed and predicting no change gives 0.44. That supports a large change's direction, and not its size. The other quantities are unchecked. No measured shift was compared for Ag. No measured shift was compared for Sn.", "limits": "There is no silicon channel, gate metal or fixed charge, and the layer was put at the interface by hand. The potentials have no explicit long-range electrostatics. PET-MAD's energies favour large dipoles more than r²SCAN's do, so it probably exaggerates differences between layers. The slab's free faces can set its gap. The melt's height is fixed by an assumed volume for each oxide, which the added thickness mostly repeats.", "note": "This is one small glass. Its step scatters from glass to glass by 0.6 to 1.2 V, depending on the layer, so only the mean of many is a prediction. A state's shares are as the DFT code divides it among the atoms, and another division would give other shares.", "zero_of_the_shifts": "The blank only adds HfO₂ to HfO₂, which should shift nothing, yet its vacuum step lies 0.26 ± 0.05 V from that of the stack with no layer, for an unknown cause. So the zero of these shifts is unsure by about that much, and those from the blank were mostly more negative than the measured ones.", "threshold_shift_of_all_cells_V": {"mean": -0.548, "standard_error": 0.089, "cells": 108, "mean_from_the_stack_with_no_layer": -0.274}, "r2SCAN": {"vacuum_step_hafnia_less_silica_eV": -0.979, "slab_gap_eV": 2.49, "highest_filled_state_shares": {"O": 0.48, "Si": 0.0, "Hf": 0.03, "Ag": 0.49, "Sn": 0.0}, "lowest_empty_state_shares": {"O": 0.52, "Si": 0.03, "Hf": 0.06, "Ag": 0.24, "Sn": 0.16}, "threshold_shift_V": 0.232, "largest_force_left_eV_per_angstrom": 0.095, "dopants": {"Ag": {"effective_coordination_number": 2.9, "oxygen_bond_angstrom": 2.302, "share_of_its_oxygens_on_Si": 0.22, "share_of_its_oxygens_on_Hf": 0.78}, "Sn": {"effective_coordination_number": 5.16, "oxygen_bond_angstrom": 2.037, "share_of_its_oxygens_on_Si": 0.21, "share_of_its_oxygens_on_Hf": 0.74}}, "Si_O_Si_bridges": 45, "oxygens_on_one_Si": 6, "O_O_bonds": 0}, "structure_from_the_learned_potentials": {"cell_angstrom": [10.5, 10.5, 29.0], "elements": "O Si Si O Si Si O O O O O O O O Si Si O Si O O Si O Si O O O O O O O O O Si Si Si Si O Si O O O O O O O O O Si Si Si O O Si O Si Si Si O O Si O Si O O O O O O O O Si O O O O Hf O Hf Hf O O Hf O O Hf O O O O O O O O O Hf O O O O Hf Hf O Hf Hf Hf O O Hf O Hf O O Hf Hf Hf O Hf O Hf Hf O Hf O O O O O O O O O O O O Hf O O Hf O O Hf Hf O O O Ag O O Ag O O Sn Ag Ag O Sn O Sn O Sn O O", "tags": "001111010100100111101010100001111000001110011111100001000101111000001001212112212111211222221112121212211222212222211212111111122121111222211212111111111111111111", "positions_angstrom": [[3.792, 8.636, 7.723], [7.759, 6.128, 5.99], [9.807, 1.142, 9.515], [8.002, 8.344, 15.868], [10.327, 8.799, 8.869], [1.61, 10.098, 10.812], [2.529, 9.743, 5.794], [4.036, 5.208, 9.889], [0.84, 8.974, 7.597], [9.563, 7.418, 8.938], [9.82, 1.981, 8.126], [0.315, 0.647, 6.106], [2.295, 6.688, 11.326], [5.934, 2.507, 5.7], [5.158, 8.145, 8.464], [6.038, 1.815, 11.43], [9.976, 6.263, 11.767], [3.18, 1.176, 9.139], [4.581, 1.926, 12.134], [5.305, 6.587, 8.082], [0.86, 2.259, 13.855], [7.894, 6.068, 7.601], [3.544, 5.702, 11.357], [7.062, 10.428, 5.654], [6.147, 2.833, 10.118], [6.581, 5.103, 5.542], [7.075, 1.338, 7.852], [5.059, 8.904, 5.417], [7.426, 7.683, 5.581], [5.378, 8.159, 10.071], [1.777, 9.549, 12.302], [6.216, 0.504, 10.41], [8.599, 5.581, 11.378], [0.003, 4.905, 6.129], [1.467, 10.311, 6.879], [2.9, 5.617, 5.923], [6.392, 8.9, 7.722], [5.436, 4.038, 6.007], [3.286, 4.278, 12.076], [4.809, 6.455, 12.042], [8.932, 1.977, 10.587], [0.161, 3.307, 5.976], [8.515, 2.015, 5.803], [7.329, 6.618, 11.39], [0.682, 0.856, 10.363], [0.796, 8.77, 10.206], [2.936, 2.448, 10.131], [8.709, 2.581, 12.107], [6.081, 1.526, 9.091], [7.073, 1.446, 6.233], [10.377, 5.223, 7.728], [4.625, 1.343, 8.431], [3.629, 8.592, 6.087], [8.744, 5.029, 9.848], [6.535, 8.962, 6.083], [9.963, 1.967, 6.506], [4.356, 5.309, 8.347], [1.969, 2.16, 12.642], [9.2, 5.596, 5.408], [3.174, 2.727, 11.74], [3.063, 10.373, 10.139], [5.933, 7.483, 11.485], [9.362, 10.107, 9.081], [1.372, 5.433, 5.455], [4.016, 4.548, 5.336], [2.956, 5.472, 7.549], [5.168, 4.098, 7.623], [2.117, 0.875, 7.953], [8.418, 4.168, 12.185], [3.246, 7.139, 5.515], [9.157, 5.873, 8.581], [7.258, 1.869, 12.504], [4.311, 7.411, 23.664], [0.765, 3.814, 20.025], [0.813, 10.225, 23.619], [5.991, 4.925, 19.429], [4.316, 0.981, 19.739], [0.813, 3.606, 22.129], [4.313, 8.857, 22.142], [1.22, 1.018, 14.828], [6.065, 5.02, 21.647], [0.727, 7.906, 18.084], [1.245, 7.297, 14.077], [9.47, 5.948, 15.042], [4.312, 3.605, 22.131], [4.277, 6.744, 16.659], [6.561, 6.714, 18.588], [6.064, 10.27, 21.657], [0.812, 4.971, 23.604], [7.81, 10.225, 23.618], [7.815, 4.972, 23.604], [2.563, 5.019, 21.648], [7.778, 3.939, 19.935], [0.882, 9.192, 19.916], [2.739, 10.245, 19.483], [7.81, 2.167, 23.66], [4.323, 3.666, 19.942], [7.81, 7.412, 23.663], [4.23, 6.164, 19.506], [6.061, 6.267, 23.234], [6.266, 0.219, 19.44], [4.31, 2.165, 23.662], [0.813, 8.859, 22.144], [2.172, 10.347, 16.066], [0.156, 4.872, 16.1], [2.563, 2.491, 21.847], [9.563, 7.744, 21.852], [7.812, 8.858, 22.143], [9.561, 10.271, 21.662], [4.641, 7.749, 18.386], [6.061, 7.744, 21.851], [2.562, 10.272, 21.66], [9.562, 6.266, 23.234], [9.561, 1.024, 23.243], [2.562, 6.267, 23.234], [2.691, 4.194, 17.688], [9.563, 2.954, 19.203], [0.812, 2.167, 23.659], [9.569, 10.367, 19.619], [6.062, 1.02, 23.241], [8.129, 1.27, 19.539], [9.797, 7.893, 15.026], [3.451, 9.104, 15.136], [9.543, 9.284, 17.989], [9.709, 8.606, 13.19], [9.884, 2.094, 13.098], [7.796, 9.115, 19.957], [9.561, 2.492, 21.848], [4.316, 10.223, 23.616], [1.38, 6.539, 19.336], [4.313, 4.971, 23.604], [4.102, 2.576, 16.05], [2.728, 8.786, 17.933], [5.484, 4.201, 17.651], [4.312, 2.339, 18.078], [9.563, 5.019, 21.647], [6.06, 2.492, 21.848], [7.811, 3.606, 22.13], [2.563, 7.745, 21.852], [4.258, 8.973, 20.012], [2.484, 4.958, 19.522], [2.562, 1.022, 23.242], [0.723, 8.996, 16.152], [0.812, 7.411, 23.663], [9.473, 6.802, 17.746], [9.395, 5.962, 19.727], [0.821, 3.617, 14.722], [9.745, 3.756, 17.454], [8.054, 9.776, 12.378], [3.405, 5.415, 14.585], [2.731, 0.869, 17.72], [0.79, 7.657, 12.196], [6.061, 8.64, 14.85], [4.035, 9.637, 12.784], [6.064, 8.707, 12.533], [2.815, 7.178, 15.282], [6.088, 9.214, 17.972], [4.073, 4.54, 16.199], [0.264, 1.344, 19.146], [7.869, 8.111, 17.882], [6.033, 1.489, 17.973], [1.362, 6.483, 16.578]]}, "structure_after_r2SCAN": {"cell_angstrom": [10.5, 10.5, 29.0], "elements": "O Si Si O Si Si O O O O O O O O Si Si O Si O O Si O Si O O O O O O O O O Si Si Si Si O Si O O O O O O O O O Si Si Si O O Si O Si Si Si O O Si O Si O O O O O O O O Si O O O O Hf O Hf Hf O O Hf O O Hf O O O O O O O O O Hf O O O O Hf Hf O Hf Hf Hf O O Hf O Hf O O Hf Hf Hf O Hf O Hf Hf O Hf O O O O O O O O O O O O Hf O O Hf O O Hf Hf O O O Ag O O Ag O O Sn Ag Ag O Sn O Sn O Sn O O", "tags": "001111010100100111101010100001111000001110011111100001000101111000001001212112212111211222221112121212211222212222211212111111122121111222211212111111111111111111", "positions_angstrom": [[3.792, 8.636, 7.723], [7.759, 6.128, 5.99], [9.81, 1.125, 9.506], [7.966, 8.125, 15.795], [10.32, 8.794, 8.862], [1.61, 10.072, 10.804], [2.529, 9.743, 5.794], [4.057, 5.17, 9.884], [0.84, 8.974, 7.597], [9.553, 7.416, 8.931], [9.82, 1.981, 8.126], [0.315, 0.647, 6.106], [2.252, 6.656, 11.22], [5.934, 2.507, 5.7], [5.158, 8.145, 8.464], [6.039, 1.808, 11.427], [9.938, 6.251, 11.739], [3.181, 1.158, 9.139], [4.591, 1.956, 12.136], [5.305, 6.587, 8.082], [0.866, 2.133, 13.846], [7.894, 6.068, 7.601], [3.506, 5.68, 11.324], [7.062, 10.428, 5.654], [6.169, 2.83, 10.118], [6.581, 5.103, 5.542], [7.075, 1.338, 7.852], [5.059, 8.904, 5.417], [7.426, 7.683, 5.581], [5.38, 8.142, 10.074], [1.788, 9.503, 12.287], [6.188, 0.499, 10.407], [8.574, 5.538, 11.368], [0.003, 4.905, 6.129], [1.467, 10.311, 6.879], [2.9, 5.617, 5.923], [6.392, 8.9, 7.722], [5.436, 4.038, 6.007], [3.209, 4.265, 12.039], [4.741, 6.459, 12.036], [8.933, 1.948, 10.579], [0.161, 3.307, 5.976], [8.515, 2.015, 5.803], [7.275, 6.538, 11.398], [0.683, 0.83, 10.353], [0.778, 8.758, 10.203], [2.926, 2.417, 10.135], [8.718, 2.529, 12.101], [6.08, 1.524, 9.094], [7.073, 1.446, 6.233], [10.377, 5.223, 7.728], [4.625, 1.343, 8.431], [3.629, 8.592, 6.087], [8.727, 5.013, 9.831], [6.535, 8.962, 6.083], [9.963, 1.967, 6.506], [4.356, 5.309, 8.347], [1.982, 2.091, 12.642], [9.2, 5.596, 5.408], [3.162, 2.704, 11.738], [3.059, 10.341, 10.12], [5.912, 7.452, 11.494], [9.358, 10.101, 9.055], [1.372, 5.433, 5.455], [4.016, 4.548, 5.336], [2.956, 5.472, 7.549], [5.168, 4.098, 7.623], [2.117, 0.875, 7.953], [8.432, 4.116, 12.172], [3.246, 7.139, 5.515], [9.157, 5.873, 8.581], [7.262, 1.827, 12.499], [4.301, 7.179, 23.589], [0.763, 3.576, 19.943], [0.803, 9.993, 23.544], [5.982, 4.686, 19.358], [4.304, 0.766, 19.678], [0.803, 3.373, 22.054], [4.303, 8.625, 22.067], [1.217, 0.851, 14.766], [6.055, 4.788, 21.572], [0.742, 7.702, 18.026], [1.268, 7.137, 14.006], [9.481, 5.762, 14.957], [4.302, 3.372, 22.056], [4.244, 6.515, 16.616], [6.559, 6.466, 18.526], [6.055, 10.038, 21.582], [0.802, 4.739, 23.529], [7.8, 9.992, 23.543], [7.805, 4.74, 23.529], [2.553, 4.787, 21.573], [7.767, 3.7, 19.861], [0.871, 8.965, 19.838], [2.732, 10.032, 19.414], [7.8, 1.935, 23.585], [4.311, 3.427, 19.854], [7.8, 7.18, 23.588], [4.234, 5.928, 19.446], [6.052, 6.035, 23.159], [6.239, -0.039, 19.366], [4.301, 1.933, 23.587], [0.803, 8.627, 22.069], [2.172, 10.157, 15.988], [0.106, 4.706, 16.104], [2.553, 2.258, 21.772], [9.553, 7.512, 21.777], [7.802, 8.626, 22.068], [9.551, 10.039, 21.587], [4.624, 7.508, 18.337], [6.052, 7.512, 21.776], [2.552, 10.039, 21.585], [9.552, 6.034, 23.159], [9.551, 0.791, 23.168], [2.552, 6.034, 23.159], [2.656, 3.994, 17.601], [9.548, 2.721, 19.147], [0.802, 1.935, 23.584], [9.547, 10.134, 19.544], [6.052, 0.788, 23.166], [8.088, 1.015, 19.482], [9.792, 7.702, 15.01], [3.474, 8.901, 15.081], [9.519, 9.023, 17.927], [9.736, 8.533, 13.221], [9.889, 2.014, 13.084], [7.78, 8.859, 19.88], [9.552, 2.26, 21.773], [4.306, 9.991, 23.541], [1.389, 6.302, 19.241], [4.304, 4.738, 23.529], [4.078, 2.36, 15.969], [2.729, 8.571, 17.875], [5.475, 3.969, 17.573], [4.308, 2.1, 17.999], [9.553, 4.787, 21.572], [6.051, 2.259, 21.773], [7.801, 3.374, 22.054], [2.553, 7.513, 21.777], [4.269, 8.764, 19.937], [2.475, 4.718, 19.449], [2.552, 0.79, 23.167], [0.73, 8.824, 16.11], [0.802, 7.179, 23.588], [9.5, 6.543, 17.624], [9.375, 5.772, 19.649], [0.83, 3.46, 14.757], [9.692, 3.53, 17.409], [8.014, 9.742, 12.655], [3.46, 5.22, 14.51], [2.719, 0.654, 17.657], [0.785, 7.614, 12.164], [5.902, 8.581, 15.008], [4.035, 9.535, 12.711], [6.068, 8.65, 12.563], [2.826, 6.964, 15.203], [6.078, 8.954, 17.89], [4.055, 4.325, 16.139], [0.233, 1.102, 19.047], [7.858, 7.853, 17.806], [6.001, 1.196, 17.868], [1.354, 6.305, 16.485]]}, "run_times": ["melt and quench of 2 cells with the learned potential PET-MAD, 64 runs (162 atoms): 2,588 to 4,811 s each on 4 vCPUs (AMD EPYC, Intel Xeon).", "r²SCAN relaxation, 127 runs (162 atoms): 123 to 1,212 s each on 16 vCPUs (AMD EPYC, Intel Xeon).", "HSE06 single point, 3 runs (162 atoms): 427 to 565 s each on 16 vCPUs (AMD EPYC)."]}